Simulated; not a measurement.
{"material": "amorphous Hf₅₇Ti₂₄Al₁₁Si₈ oxide", "nominal_atomic_percent": {"Al": 3.74, "Hf": 19.35, "O": 66.04, "Si": 2.72, "Ti": 8.15}, "how_its_cells_were_made": "The learned potential PET-MAD-S 1.6 cooled 6 melts of about 100 atoms (starting temperature 4000 to 4500 K) at 89 to 99 K/ps, with its pressure corrected to DFT's, to 45% of their starting temperature, and then to 300 K in a few ps. VASP, in r²SCAN+rVV10 without spin, then relaxed each glass's atoms and volume at 0 K. Springs kept the hot anions from pairing. So fast a quench leaves more disorder than a real glass has, and the composition may really crystallise or unmix.", "cell": "Number 4 of 6. One cell's values scatter about the glass's.", "atoms_in_the_cell": {"Al": 4, "Hf": 19, "O": 66, "Si": 3, "Ti": 8}, "structure": {"method": "A learned potential's quench, last relaxed in r²SCAN+rVV10 by our DFT code.", "cubic_cell_side_angstrom": 10.596, "positions_angstrom": {"Al": [[0.51, 0.93, 7.25], [8.36, 9.35, 10.41], [3.17, 8.73, 5.52], [8.04, 3.07, 2.83]], "Hf": [[7.46, 6.87, 1.24], [8.32, 7.94, 5.29], [4.67, 0.55, 6.26], [5.11, 3.75, 7.38], [10.18, 5.18, 5.02], [8.57, 3.0, 7.46], [7.66, 6.4, 8.35], [5.3, 8.12, 3.59], [10.07, 0.66, 2.18], [1.1, 3.64, 2.63], [6.66, 0.62, 8.96], [4.7, 2.3, 3.38], [1.23, 4.21, 7.76], [3.33, 5.89, 5.77], [0.31, 7.68, 2.72], [8.7, 3.77, 10.5], [1.39, 9.43, 10.35], [5.03, 10.07, 0.97], [6.86, 4.92, 4.93]], "O": [[7.29, 9.44, 4.13], [5.64, 1.79, 7.64], [3.83, 2.46, 5.98], [7.88, 2.27, 9.28], [3.93, 5.75, 0.29], [7.32, 3.46, 1.27], [2.52, 1.98, 9.38], [0.72, 5.57, 3.07], [9.8, 2.84, 1.82], [6.92, 5.42, 10.37], [3.48, 9.74, 10.13], [4.61, 3.27, 1.57], [3.83, 9.2, 2.47], [3.31, 4.9, 7.75], [8.41, 5.92, 6.01], [10.04, 9.74, 3.68], [6.67, 6.95, 4.51], [1.54, 2.38, 6.98], [10.09, 4.12, 6.79], [8.61, 4.67, 8.68], [1.69, 8.92, 4.51], [10.11, 8.68, 10.05], [9.45, 1.34, 7.04], [5.23, 1.2, 10.33], [3.36, 7.54, 6.82], [6.63, 9.86, 10.42], [8.32, 1.34, 3.38], [8.82, 10.3, 1.16], [4.88, 4.74, 5.45], [0.54, 3.28, 4.56], [9.88, 7.04, 8.32], [6.11, 1.09, 4.92], [5.37, 9.93, 7.89], [7.03, 3.47, 6.35], [6.37, 3.35, 3.65], [5.93, 0.61, 2.52], [0.66, 10.16, 8.38], [4.79, 9.33, 5.09], [2.91, 3.34, 3.67], [1.14, 9.63, 1.86], [1.38, 5.45, 9.37], [7.9, 8.17, 7.2], [1.44, 5.37, 6.02], [4.84, 3.66, 9.55], [3.39, 0.79, 4.32], [0.06, 3.05, 9.39], [9.06, 7.55, 2.17], [0.92, 0.55, 5.54], [3.05, 10.0, 6.85], [10.02, 9.15, 6.18], [1.89, 3.21, 0.81], [8.63, 4.42, 3.86], [1.11, 7.39, 0.84], [0.63, 0.86, 0.29], [9.58, 5.57, 0.41], [4.68, 7.42, 8.98], [2.16, 7.89, 9.14], [1.26, 1.41, 3.09], [5.99, 5.78, 2.2], [8.46, 10.12, 8.78], [10.08, 7.18, 4.59], [7.8, 7.68, 10.05], [6.16, 8.36, 1.74], [3.51, 1.01, 1.62], [6.09, 5.5, 7.62], [3.64, 7.16, 4.28]], "Si": [[1.19, 2.26, 10.28], [0.36, 9.74, 5.0], [7.01, 0.39, 3.76]], "Ti": [[3.84, 8.91, 8.37], [2.04, 2.18, 5.04], [9.68, 8.93, 8.07], [5.49, 4.76, 0.79], [2.58, 10.59, 2.76], [3.27, 6.28, 9.33], [0.1, 6.64, 10.05], [3.95, 2.45, 10.55]]}}, "density": {"method": "The volume that VASP's r²SCAN+rVV10 gave after the learned potential's quench.", "known_error": "It was 4% from the measured density (root mean square) in 45 oxide glasses and dense films.", "g_per_cm3": 7.01}, "thermal_conductivity": {"method": "Calculated by the harmonic theory of Allen and Feldman, in r²SCAN+rVV10 without spin, by our plane-wave PAW DFT code. That relaxed the cell's atoms again at its volume, to 0.003 eV/Å, and found its force constants by perturbation theory, at 500 eV and Γ. They were interpolated to 4×4×4 wavevectors, with the long-ranged forces of the Born charges. A mode's diffusivity sums its couplings to the others by the heat flux, and we gave that sum's delta function a Gaussian's standard deviation of 1.2 meV, which is four spacings of the lower half of the modes. The modes have Bose–Einstein statistics, and the structure is frozen at every temperature. Anharmonicity, the long free paths of sound waves, any electrons' heat and a film's interfaces are left out.", "known_error": "It usually reads low, and it failed its check on films. For about 55 bulk oxide glasses at room temperature, it gave a median 0.8 of the measured value, and 0.65 to 1.1 for eight in ten. About a quarter of those were measured as diffusivities, which we multiplied by our own heat capacities. For 19 oxide and nitride films the median was 0.8 too, but that range was 0.5 to 1.6, and it predicted the changes between one laboratory's films no better than assuming none. In–Zn and In–Ga–Zn oxides read 0.45 to 0.75, and no oxide of Hf or Zr could be checked. Other temperatures are nearly unchecked, and the cold values can be much lower still, as Si₃N₄'s was at 100 K.", "cautions": ["Some of these results are doubtful; see the notes after them."], "at_300_k_w_per_m_k": 0.823, "along_x_y_and_z_at_300_k_w_per_m_k": [0.805, 0.873, 0.791], "by_temperature_w_per_m_k": {"100 K": 0.382, "150 K": 0.539, "200 K": 0.662, "250 K": 0.755, "300 K": 0.823, "400 K": 0.911, "500 K": 0.961, "600 K": 0.992}, "notes_on_the_results": {"cautions": ["In this cell, some interpolated modes away from Γ are imaginary, and are left out."]}}, "dielectric_response": {"method": "Perturbation theory in r²SCAN+rVV10 by our DFT code, on a shifted 2×2×2 mesh, with the ions' part from the harmonic modes at Γ. One soft mode can dominate that part in a cell.", "known_error": "These weren't themselves checked against measurements. In 356 oxide cells both constants were a median 2% above those of a method in VASP, whose static constant erred by about 25% against measured oxides. That one was 1.6 to 1.8 times too high for five of nine films with much La or Zr, and only 0.4 to 0.6 of the four highest measured constants, those of Nb₂O₅, SrTa₂O₆, LaLuO₃ and a bismuth borate.", "electronic_dielectric_constant": 4.27, "static_dielectric_constant": 19.0, "mean_born_charges_e": {"Al": 3.05, "Hf": 5.0, "O": -2.36, "Si": 3.57, "Ti": 4.72}}, "run_times": ["r²SCAN+rVV10 relaxation, perturbation theory with a field and Allen–Feldman sums in our DFT code (100 atoms): 804 s on 16 vCPUs (AMD EPYC)."]}